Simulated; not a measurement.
{"formula": "CsPaPt2Sb2", "space_group": "P-3m1", "property": "Bader charges", "method": {"name": "r²SCAN+rVV10, with Bader's analysis of the density", "program": "our DFT code", "known_error": "In our tests on over 100 crystals, our DFT code's and VASP's mean charges of an element differed by 0.01 e in the median, and by about 0.3 e at most, in perchlorates, where our DFT code's match a calculation with all the electrons."}, "notes": ["A Bader charge is not an oxidation state: in a salt it's usually smaller, and in an alloy it also counts how the atoms share the space.", "Our own script averages the atoms' charges, and gives any maximum of the density on a bond between two like atoms of a non-metal or metalloid to those atoms.", "Electrons between the atoms, as in an electride, count as an atom's unless the density has a maximum there.", "The values leave out spin–orbit coupling.", "The remaining notes are on the crystal's structure and ground state.", "Few compounds of Pa have been made, so a missing competing phase is likelier than usual.", "DFT can miss strong correlation in the 5f bands of protactinium, so the real states at the Fermi level may be quite different."], "structure": {"cell": {"a": 4.414, "c": 10.196}, "sites": [["Cs", "1a", 0, 0, 0], ["Pa", "1b", 0, 0, 0.5], ["Pt", "2d", "1/3", "2/3", 0.3474], ["Sb", "2d", "1/3", "2/3", 0.7217]], "relaxed_in": "r²SCAN+rVV10", "starting_structure": "a calculated one from the Alexandria database"}, "values": {"mean_charges_e": {"Cs": 0.71, "Pa": 1.96, "Pt": -1.25, "Sb": -0.09}, "mean_basin_volumes_Å3": {"Cs": 39.0, "Pa": 19.9, "Pt": 26.4, "Sb": 30.1}}, "ground_state": {"method": "r²SCAN+rVV10", "program": "our DFT code", "energy_above_hull_meV_per_atom": 9, "magnetic_order": "none"}, "run_times": {"this_property": ["Our DFT code, r²SCAN+rVV10 single point with Bader charges (6 atoms, 605 k-points): 41 s on 4 vCPUs (Intel Xeon)."]}}